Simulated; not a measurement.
{"formula": "MgNb2O6", "space_group": "Pbcn", "property": "elastic stiffness", "method": {"name": "r²SCAN, from the stresses under strains of about 1% with the atoms relaxed, at 0 K", "program": "dft", "known_error": "In our tests of r²SCAN on semiconductors and insulators without moments, the bulk modulus was typically 6% from the measured one (167 crystals), and the shear modulus 4%, mostly too high (57)."}, "notes": ["The constants are the independent ones, in Voigt's notation, with x along a and y in the plane of a and b.", "The first three moduli are a polycrystal's, as Hill's means of Reuss's and Voigt's bounds, and they give the sound speeds and the Debye temperature. The hydrostatic bulk modulus is a single crystal's, in the limit of zero pressure. The minimum conductivity is Cahill's estimate of what vibrations alone would carry in the same solid fully disordered, at high temperature, and isn't the crystal's.", "An elastically stable crystal can still have unstable vibrations.", "The remaining notes are on the crystal's structure and ground state.", "In a wide-gap oxide of Ti, V, Nb, Ta, Mo or W, the gap in r²SCAN is typically 0 to 15% below the measured edge of absorption, by our tests."], "structure": {"cell": {"a": 14.218, "b": 5.716, "c": 5.028}, "sites": [["Mg", "4c", 0, 0.1654, 0.25], ["Nb", "8d", 0.1597, 0.3161, 0.748], ["O", "8d", 0.0793, 0.1154, 0.5904], ["O", "8d", 0.0958, 0.3948, 0.0714], ["O", "8d", 0.2444, 0.3751, 0.4202]], "relaxed_in": "r²SCAN", "starting_structure": "a measured one from the Crystallography Open Database"}, "values": {"bulk_modulus_GPa": 150, "shear_modulus_GPa": 75.9, "young_modulus_GPa": 195, "poisson_ratio": 0.28, "elastically_stable": true, "elastic_constants_GPa": {"C11": 238, "C12": 109, "C13": 120, "C22": 219, "C23": 84.6, "C33": 274, "C44": 79.3, "C55": 98.5, "C66": 69.6}, "density_g_per_cm3": 4.98, "hydrostatic_bulk_modulus_GPa": 149, "bulk_modulus_bounds_GPa": [149, 151], "shear_modulus_bounds_GPa": [74.6, 77.3], "universal_anisotropy_index": 0.19, "bulk_over_shear_modulus": 1.98, "young_moduli_along_x_y_z_GPa": [158, 165, 208], "linear_compressibilities_along_x_y_z_per_TPa": [1.92, 2.87, 1.92], "longitudinal_sound_speed_km_per_s": 7.11, "transverse_sound_speed_km_per_s": 3.91, "mean_sound_speed_km_per_s": 4.35, "debye_temperature_K": 577, "minimum_lattice_thermal_conductivity_W_per_m_K": 1.6}, "measured": ["Measured: density 5.04 g/cm³ (columbite).", "Measured: density 4.99 g/cm³ (magnocolumbite)."], "ground_state": {"method": "r²SCAN", "program": "dft", "energy_above_hull_meV_per_atom": 0, "magnetic_order": "none"}, "run_times": {"this_property": ["r²SCAN relaxation in a fixed cell for the elastic constants, 6 runs (36 atoms, 50 k-points): from 51 s (7 steps) to 2.3 min (9 steps) on 16 vCPUs, summing to 8.5 min.", "r²SCAN relaxation in a fixed cell for the elastic constants (36 atoms, 50 k-points, 1 step): 4 s on one H100 GPU.", "Together these used 2.3 vCPU-hours and 4 s of an H100."]}}